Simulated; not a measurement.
{"formula": "Rb2Li2HfSe4", "space_group": "C2/m", "property": "effective masses", "method": {"name": "r²SCAN+rVV10 without spin–orbit coupling or phonons, as the bare bands' conductivity masses, averaged over each edge's carriers at 300 K", "program": "The DFT code and BoltzTraP2 26.3.1", "known_error": "In our tests against HSE06 with spin–orbit coupling, r²SCAN's mean masses were 8% off for the electrons of 12 semiconductors and 13% off for the holes of nine, which were mostly too light."}, "notes": ["A carrier's mass is the harmonic mean over directions.", "The distance to the next band is the least at one k-point, among the states within 0.1 eV of the edge.", "Values are capped at 50 mₑ. A heavier mass is only rough, and the interpolation's noise can make it far too light.", "The remaining notes are on the crystal's structure and ground state.", "The gap in r²SCAN+rVV10 is typically 20 to 30% too narrow, by our tests."], "values": {"electron_mass_mₑ": 0.52, "electron_masses_by_direction_mₑ": {"along b": 0.22, "along c": 0.88, "normal to the bc plane": "over 50"}, "electron_density_of_states_mass_mₑ": 1.7, "effective_density_of_conduction_states_at_300_K_per_cm3": 5.8e+19, "conduction_bottom_at": "Γ", "distance_to_the_next_conduction_band_eV": 1.37, "hole_mass_mₑ": 0.73, "hole_masses_by_direction_mₑ": {"along b": 0.3, "at 2° from a": 1.3, "at 2° from the normal to the ab plane": 40}, "hole_density_of_states_mass_mₑ": 1.8, "effective_density_of_valence_states_at_300_K_per_cm3": 6.1e+19, "valence_top_at": "Γ", "distance_to_the_next_valence_band_eV": 0.09}, "structure": {"cell": {"a": 15.05, "b": 4.046, "c": 7.858, "beta": 109.38}, "sites": [["Rb", "4i", 0.1375, 0, 0.5619], ["Li", "4i", 0.3195, 0, 0.0174], ["Hf", "2a", 0, 0, 0], ["Se", "4i", 0.1873, 0, 0.1654], ["Se", "4i", 0.4854, 0, 0.2233]], "relaxed_in": "r²SCAN+rVV10", "starting_structure": "a calculated one from the Alexandria database"}, "ground_state": {"method": "r²SCAN+rVV10", "program": "dft", "energy_above_hull_meV_per_atom": 0, "magnetic_order": "none"}, "notes_on_the_results": {"notes": ["Electrons, whose edge lies at Γ: 0.22 mₑ along b, 0.88 along c and 1400 normal to the bc plane, with a harmonic mean of 0.52. Their density-of-states mass, with all bands and valleys, is 1.74 mₑ. At the edge's own wavevector, the next band lies 1.48 eV higher. Among the states within 0.1 eV of the edge, that vertical distance falls to about 1.37 eV."]}, "run_times": {"this_property": ["r²SCAN+rVV10 single point with band energies, 5 runs (9 atoms, 48 k-points): from 5 s (bands at 72 k-points) to 19 s (bands at 320 k-points) on 16 vCPUs (Intel Xeon), summing to 61 s.", "r²SCAN+rVV10 single point with band energies (9 atoms, 48 k-points, bands at 14 k-points): 8 s on 4 vCPUs (AMD EPYC).", "BoltzTraP2, band interpolation and Boltzmann transport (9 atoms, 4 bands, 493 irreducible k-points): 33 s on 4 vCPUs (AMD EPYC).", "Together these used 19 vCPU-minutes."]}}